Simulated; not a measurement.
{"formula": "Na3Sc2IrO6", "space_group": "C2/m", "property": "spin–orbit splittings at the band edges", "method": {"name": "r²SCAN with spin–orbit coupling", "program": "dft", "known_error": "In our tests on 11 semiconductors with no atom heavier than tellurium, r²SCAN's split-off energies were typically 5% under the measured ones (in Carrier and Wei, arXiv:cond-mat/0403409), while its gaps are usually too narrow, and its spin splittings have had only one test against measurement (Sakano et al., arXiv:1205.3005)."}, "notes": ["The bands, and so the gap, were made self-consistent with spin–orbit coupling, with no atom moved.", "The crystal has an inversion, which with time reversal keeps every level twofold, so no band's spins are split.", "Coordinates of k are in the reciprocal axes of the conventional cell.", "The remaining notes are on the crystal's structure and ground state.", "In our tests on compounds of Rh, Ir, Pd, Pt or Au with oxygen or a halogen, the gap in r²SCAN was typically 30 to 50% narrower than HSE06's, which may itself be too wide.", "With spin–orbit coupling a gap in r²SCAN is usually too narrow, so it needn't be nearer the real one than the gap without."], "caution": "Some of these results are doubtful; see the notes after them.", "structure": {"cell": {"a": 5.374, "b": 9.295, "c": 5.699, "beta": 108.21}, "sites": [["Na", "2a", 0, 0, 0], ["Na", "4g", 0, 0.3377, 0], ["Sc", "4h", 0, 0.167, 0.5], ["Ir", "2d", 0, 0.5, 0.5], ["O", "4i", 0.2353, 0, 0.7098], ["O", "8j", 0.2373, 0.3329, 0.7109]], "relaxed_in": "r²SCAN", "starting_structure": "a calculated one, made by putting other elements into a structure from the Materials Project or the Crystallography Open Database and relaxing it with the learned potential PET-OMat"}, "values": {"r²SCAN_gap_without_the_coupling_eV": 2.79, "r²SCAN_gap_with_the_coupling_eV": 2.58, "valence_top_at": "near k = (0.28, 0.17, 0.17)", "conduction_bottom_at": "near k = (0.25, 0.99, 0.29)", "valence_spin_splitting_meV": 0, "valence_spin_splitting_coefficient_α_eV_Å": 0, "conduction_spin_splitting_meV": 0, "conduction_spin_splitting_coefficient_α_eV_Å": 0}, "ground_state": {"method": "r²SCAN", "program": "dft", "energy_above_hull_meV_per_atom": 23, "magnetic_order": "none"}, "notes_on_the_results": {"notes": ["Without the coupling, the valence edge at the zone-boundary point k = (0, 1, 0) has three levels within 472 meV. With it, the second pair of levels there lies 511 meV lower than the first, and the third 845 meV lower. The closest fit to one threefold level has a split-off energy of 591 meV, with the reverse of the coupling's sign in p orbitals. That doesn't count as a value, since levels so far apart may be unrelated, and fit by chance.", "Without the coupling, the conduction edge isn't a threefold level that lies clear of the other bands, so it gets no split-off energy."]}, "run_times": {"this_property": ["r²SCAN+SOC single point with band energies (12 atoms, 84 k-points, with a search for the band edges over many further k-points): 14 s on 16 vCPUs (Intel Xeon)."]}}